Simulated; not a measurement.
{"fragment": "Mo(CO)6", "formula": "MoC6O6", "covered_by": "O*, 16 in the cell, or 9.1 a nm²", "face": "Mo(110)", "about": "Part of a network of reactions for the thermal atomic layer deposition of Mo on itself. The slab was cut from the crystal at rev-vdW-DF2's lattice (a = 3.149 Å), and is 6.7 Å thick, with its lowest 50% of atoms held. In rev-vdW-DF2's tests of this slab with Cl, CO and an adatom, a finer k-mesh than the energies' moved an energy of adsorption by up to 0.03 eV (1.5%), a wider cell (where the site was the same) by 0.02 eV (0.8%), and more held layers by 0.02 eV (0.9%), where the percentages are of those energies' mean size. ", "method": "Plane-wave PAW DFT in our DFT code. rev-vdW-DF2 made the structures and vibrations, from starts that learned potentials proposed, and r²SCAN+rVV10, optB88-vdW and RPBE are single points on those structures. optB88-vdW is close kin to rev-vdW-DF2, so their agreement shows little. RPBE has no dispersion, so it binds large fragments too weakly, to the slab and to each other. A star marks what is adsorbed. Energies are electronic, with no zero-point energy unless they say so. PET-MAD ran with D3 dispersion. The slab is Mo100, with its lowest 50 atoms held, in a cell of 1.75 nm² by 25 Å, with a dipole correction. Its k-mesh is 2×2 shifted for structures and 3×3 for energies, which are extrapolated from a Gaussian smearing of 0.2 eV. Each energy had a search for lower electronic states. rev-vdW-DF2's also tested for a magnet, and the other methods have spin only where it found one. In a bond or a structure the slab's atoms are marked (s) and the layer's (l), and z is from the slab's highest atom under the layer alone. Atoms count as bonded within 1.22 times the sum of their covalent radii plus 0.1 Å, and hollows of different stacking aren't told apart. Wavenumbers are with the slab held still, so by the reduced mass the stretch of a bond to one of its atoms is too low, by up to about half where that atom is much the lighter. The layer is held still too, so the stretch of a heavy atom's bond to one of its light atoms can be several times too low. The layer's copies are spectators, and whatever the equation names is added to them. Every structure has that same count, which stay whole on the slab but are arranged anew, and its energy is taken against the layer alone, as its own search arranged it, which needn't be the lowest way. What is added can squeeze the spectators into the rest of a small cell, which can cost more than on a wide face at this coverage. Only a metal atom that is added, bare or in a complex, may bond to spectators, and not if one of its ligands is their like. Any other bond to one counts as another species, and so as another step. Whether such a layer would form, or last at a process's temperature, isn't tested here.", "the_layer_alone_in_rev-vdW-DF2": {"copies_by_their_bonds": {"O to 3 Mo": 15, "O to 4 Mo": 1}}, "known_errors": ["Against 9 binding energies of H, O and small molecules on Ru, Rh and Ir, derived from measurements, the mean absolute error was 0.33 eV (29% of the mean size) in rev-vdW-DF2, 0.49 (43%) in r²SCAN+rVV10, 0.33 (29%) in optB88-vdW and 0.29 (25%) in RPBE. In rev-vdW-DF2, all of them were too strong. RPBE's error is mostly that of NH₃ and two alkanes, which it binds too weakly or not at all. In rev-vdW-DF2, 7 differences between them of over 0.2 eV (0.61 on average) were 25% off, and 100% had the right sign. So rev-vdW-DF2 missed our pass mark (0.2 eV and 25%, with differences under 50% off and 85% right in sign). Trends between faces are barely tested. No measured case had a halogen, a precursor or a large ligand, or was on Mo or a compound.", "In all 26 whole reactions that were checked against tabulated enthalpies (of metal halides, carbonyls and RuO₄), all four methods put the way from the gaseous precursor to the film too far uphill, by a mean 1.6 to 1.9 eV a molecule (47% to 57% of the mean size). Their spread doesn't show this error, and how it's shared among the steps is unknown.", "That check is of clean faces. Among spectators only two values were checked, water's binding among O on Ru and CO's barrier to burning among O on Rh (with 0.44 of a layer, against the measured 0.5), and the mean absolute error was 0.18 eV (20% of the mean size) in rev-vdW-DF2, 0.33 (37%) in r²SCAN+rVV10, 0.18 (21%) in optB88-vdW and 0.27 (30%) in RPBE. These are too few for a pass.", "A lower arrangement may exist. A fragment that is no step's reactant has seldom had such a start.", "Of 161 random states and tops on covered faces, a search twice as long from another seed found one lower by over 0.1 eV for 29 (18%), by 1.12 eV at most, and only a higher one for 25. It found one for 1 of the 2 that had none.", "In 14 random cases with no spin in the narrower cells, VASP's r²SCAN+rVV10 gave the saddles' heights over their two ends within 0.008 eV of this program's on average (1.0% of their mean size), and 0.04 eV at worst."], "search": "The learned potential PET-MAD relaxed 56 starts, and then 32 changes to the lowest. The starts brought the free molecule down onto the layer or into a hole in it, or took its poses from the clean face, so a lower form may lie behind a barrier. Another learned potential relaxed the lowest again. DFT relaxed 4 of the proposed structures.", "reaction": "Mo(CO)6(g) → Mo(CO)6*", "its_energy_eV": {"covered": {"rev-vdW-DF2": -3.37, "r²SCAN+rVV10": -3.83, "optB88-vdW": -3.01, "RPBE": -0.57, "range": "3.26 eV, 121% of their mean size (0.82 eV without RPBE)", "signs": "agree"}, "clean": {"rev-vdW-DF2": -4.69, "r²SCAN+rVV10": -5.26, "optB88-vdW": -4.4, "RPBE": -2.05}}, "rise_from_the_clean_face_eV": {"rev-vdW-DF2": 1.32, "r²SCAN+rVV10": 1.43, "optB88-vdW": 1.4, "RPBE": 1.48, "range": "0.16 eV, 11% of their mean size (0.11 eV without RPBE)", "signs": "agree"}, "entrance": "PET-MAD pressed the molecule through the layer onto the slab and lifted it off in several ways, and DFT relaxed only the highest point of the lowest one or two, with the height of its centre held and springs that keep its bonds from stretching far, which can raise it. A point whose layer then moved by over 0.8 Å is passed over, so the easiest way in may be lower. It lay 3.9 Å from the slab, and at -0.37 eV against the free molecule in rev-vdW-DF2. So no clear barrier over the gas was seen, but the potential may hide one further in. The layer moved by up to 0.5 Å in that relaxation, so a point further in may lie higher.", "in_rev-vdW-DF2": {"bonded": "Mo to 3 Mo; C to 4 Mo (×2); O to 2 Mo (×2); C to 3 Mo; O to 1 Mo", "bonded_on_the_clean_face": "Mo to 4 Mo; C to 3 Mo (×3); O to 1 Mo; O to 2 Mo; O to 3 Mo", "bonds_to_the_slab_Å": {"Mo1–Mo(s)": [2.83, 2.96, 2.97], "C4–Mo(s)": [2.19, 2.24, 2.36, 2.68], "O5–Mo(s)": [2.15, 2.23], "C6–Mo(s)": [2.18, 2.24, 2.37, 2.66], "O7–Mo(s)": [2.15, 2.24], "C8–Mo(s)": [2.19, 2.38, 2.42], "O9–Mo(s)": [2.17]}, "own_bonds_Å": {"Mo1–C2": 2.08, "C2–O3": 1.14, "Mo1–C4": 2.13, "C4–O5": 1.34, "Mo1–C6": 2.13, "C6–O7": 1.34, "Mo1–C8": 2.1, "C8–O9": 1.26, "Mo1–C10": 2.08, "C10–O11": 1.14, "Mo1–C12": 2.08, "C12–O13": 1.14}, "bader_charge_e": -2.52, "bader_charges_e": {"Mo1": 1.34, "C2": 0.94, "O3": -1.07, "C4": -0.19, "O5": -1.05, "C6": -0.19, "O7": -1.05, "C8": 0.06, "O9": -1.06, "C10": 0.94, "O11": -1.06, "C12": 0.94, "O13": -1.07}, "work_function_eV": {"the_layer_alone": 5.62, "with_it": 5.7}, "wavenumbers_cm-1": "31 50 54 61 68 73 116 119 151 163 242 252 261 292 308 327 351 354 366 371 379 380 389 412 423 432 449 464 467 496 516 518 562 1093 1107 1353 2035 2039 2065", "to_the_nearest_spectators_Å": ["O5–O(l) 2.88", "O7–O(l) 2.90", "O7–O(l) 2.93"], "structure_Å": "Mo1 0.00 0.00 2.30; C2 1.45 -0.96 3.45; O3 2.24 -1.47 4.09; C4 1.72 0.69 1.25; O5 3.03 0.73 1.55; C6 -0.06 -1.85 1.25; O7 0.31 -3.10 1.56; C8 -1.60 1.12 1.53; O9 -2.59 1.82 1.91; C10 0.20 1.65 3.56; O11 0.31 2.56 4.23; C12 -1.43 -0.86 3.55; O13 -2.21 -1.36 4.21; Mo(s) -1.75 -0.73 0.03; Mo(s) 0.97 -0.69 -0.27; Mo(s) 0.12 1.91 0.03; Mo(s) 3.63 -0.56 -0.16; Mo(s) 2.85 1.98 -0.18; Mo(s) -0.91 -3.35 -0.18; Mo(s) 1.74 -3.23 -0.16; Mo(s) -2.64 1.87 -0.25; O(l) 3.20 3.56 1.07; O(l) -2.34 -4.17 1.06; O(l) 3.03 -4.10 1.09"}, "run_times": ["a search for a fragment's layers with the learned potential PET-MAD (137 atoms): 3,365 s on 16 vCPUs (AMD EPYC).", "anneals by molecular dynamics, and relaxations with a learned potential, and not DFT (116 atoms): 121 s on one shared H100.", "relaxations with a learned potential, and not DFT, 2 runs (116 to 129 atoms): 2 to 3 s each on one shared H100.", "rev-vdW-DF2 relaxation of a slab in our DFT code, 8 runs (116 to 129 atoms): 97 to 767 s each on 16 vCPUs (AMD EPYC).", "rev-vdW-DF2 single point on a slab in our DFT code, with a search for lower electronic states, 4 runs (116 atoms): 46 to 705 s each on 16 vCPUs (AMD EPYC).", "a search for a fragment's poses with the learned potential PET-MAD (113 atoms): 598 s on 16 vCPUs (AMD EPYC).", "a search for a fragment's poses among spectators with the learned potential PET-MAD, 2 runs (129 atoms): 939 to 1,300 s each on 16 vCPUs (AMD EPYC).", "r²SCAN+rVV10 single point on a slab in our DFT code, with a search for lower electronic states, 4 runs (116 to 129 atoms): 399 to 547 s each on 16 vCPUs (AMD EPYC).", "optB88-vdW single point on a slab in our DFT code, with a search for lower electronic states, 4 runs (116 to 129 atoms): 96 to 178 s each on 16 vCPUs (AMD EPYC).", "RPBE single point on a slab in our DFT code, with a search for lower electronic states, 4 runs (116 to 129 atoms): 96 to 154 s each on 16 vCPUs (AMD EPYC).", "a run of our DFT code that needed more memory, 3 runs (116 to 129 atoms): 295 to 1,798 s each on 16 vCPUs (AMD EPYC, Intel Xeon).", "rev-vdW-DF2 single point on a slab in our DFT code, with a search for lower electronic states, 3 runs (116 to 129 atoms): 346 to 538 s each on 32 vCPUs (AMD EPYC).", "rev-vdW-DF2 force constants of an adsorbate by finite differences in our DFT code, 3 runs (129 atoms): 1,167 to 1,675 s each on 16 vCPUs (AMD EPYC).", "rev-vdW-DF2 relaxation with a molecule's height held in our DFT code, with the learned potential PET-MAD choosing the steps, 2 runs (129 atoms): 918 to 949 s each on 16 vCPUs (AMD EPYC)."]}